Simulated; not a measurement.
{"formula": "LiCuPtO4", "space_group": "Imma", "property": "a calculation that gave no result", "of": {"calculation": "the spins' linear response", "settings": {"transition": "Curie", "functional": "r2SCAN"}}, "method": {"name": "the spins' linear response, for the crystal as relaxed in r²SCAN+U (U = 3 eV on Cu)", "program": "dft"}, "notes": ["The remaining notes are on the crystal's structure and ground state.", "r²SCAN+U can choose the wrong magnetic order, or give one to a crystal that really has none."], "caution": "The crystal's structure or ground state is in some doubt; see the notes after the results.", "structure": {"cell": {"a": 5.625, "b": 6.068, "c": 9.005}, "sites": [["Li", "4e", 0, 0.25, 0.6565], ["Cu", "4c", 0.25, 0.25, 0.25], ["Pt", "4a", 0, 0, 0], ["O", "8h", 0, 0.0384, 0.2201], ["O", "8i", 0.2264, 0.25, 0.9788]], "relaxed_in": "r²SCAN+U (U = 3 eV on Cu)", "starting_structure": "a calculated one from the Alexandria database"}, "ground_state": {"method": "r²SCAN+U", "program": "dft", "energy_above_hull_meV_per_atom": 11, "magnetic_order": "ferrimagnetic"}, "notes_on_the_results": {"notes": ["The calculation in r²SCAN gave no ordering temperature. The response leaves out the U with which the crystal was relaxed. The response couldn't be completed, as happens where a moment dies on the finer mesh or the state is unstable, so there are no values.", "The remaining notes are on the crystal's structure and ground state.", "The crystal comes out as a metal with its U, which suits insulators: a U favours moments, and an order of charges or orbitals that would open a gap can be missed."]}, "run_times": {"this_calculation": ["r²SCAN single point (14 atoms, 5×5×5 k-mesh, spin-polarised, light settings): 31 s on 4 vCPUs (Intel Xeon).", "r²SCAN single point with exchange couplings, stopped by an error (14 atoms, 600 k-points, spin-polarised): 3.6 min on 16 vCPUs (AMD EPYC).", "Together these used 59 vCPU-minutes."]}}